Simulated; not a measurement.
{"formula": "CaSc3Fe", "space_group": "Pm-3m", "property": "plasma frequency and Fermi velocity", "method": {"name": "r²SCAN", "program": "The DFT code and BoltzTraP2 26.3.1", "known_error": "In our tests on 28 metals, its plasma frequencies missed the measured ones by 13% in the median and were mostly too high, most of all in the magnets Fe and FeSn, at 1.7 and 2.6 times the measured."}, "notes": ["BoltzTraP2 interpolated the bands from 168 irreducible k-points. The sums over the Fermi surface are at 300 K, without spin–orbit coupling. The plasma frequency is Drude's, unscreened. All electrons are taken to have one mean free path λ, which isn't calculated. Correlations that make electrons heavier are left out.", "These are the figures of the magnetic order that is given, and can change much with that order.", "The remaining notes are on the crystal's structure and ground state.", "r²SCAN puts the magnetic metals Cr, Fe and Co too low in energy beside many of their compounds, so one that has been made can seem unstable, most of all where that element is among its competing phases.", "r²SCAN can give a metal moments that are too large, or that the real one lacks, and can choose the wrong order."], "structure": {"cell": {"a": 5.001}, "sites": [["Ca", "1a", 0, 0, 0], ["Sc", "3c", 0, 0.5, 0.5], ["Fe", "1b", 0.5, 0.5, 0.5]], "relaxed_in": "r²SCAN", "starting_structure": "a calculated one from the Alexandria database"}, "values": {"plasma_frequency_eV": 3.09, "rms_fermi_velocity_1e5_m_per_s": 3.53, "resistivity_times_mean_free_path_1e-16_ohm_m2": 18.7, "spin_polarisation_of_current_percent": 25}, "ground_state": {"method": "r²SCAN", "program": "dft", "energy_above_hull_meV_per_atom": 179, "magnetic_order": "ferrimagnetic"}, "notes_on_the_results": {"notes": ["The mean plasma frequency is 2.44 eV for the majority spin and 1.90 eV for the minority spin, which add in squares. In these sums the two spins have 0.47 and 0.26 states per eV and atom, with root-mean-square velocities of 3.47 and 3.64 × 10⁵ m/s. With one relaxation time, the current's spin polarisation is 25%, in favour of the majority spin."]}, "run_times": {"this_property": ["r²SCAN single point with band energies, 2 runs (5 atoms, 1,024 k-points, spin-polarised): 23 s (bands at 35 k-points) and 36 s (bands at 84 k-points) on 4 vCPUs (Intel Xeon).", "r²SCAN single point with band energies, 3 runs (5 atoms, 1,024 k-points, spin-polarised): from 8 s (bands at 168 k-points) to 13 s (bands at 320 k-points) on 16 vCPUs (AMD EPYC), summing to 32 s.", "BoltzTraP2, band interpolation and Boltzmann transport, 3 runs (5 atoms, 9 bands): from 4 s (35 irreducible k-points) to 5 s (168 irreducible k-points) on 4 vCPUs (AMD EPYC), summing to 13 s.", "Together these used 13 vCPU-minutes."]}}